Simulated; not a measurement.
{"formula": "Al4CO4", "space_group": "Cmc2_1", "property": "point defect", "of": {"defect": "interstitial H"}, "method": {"name": "DD-RSH-CAM supercell at one k-point, with the atoms held where r²SCAN left them after a search in PBEsol, and corrected for its size", "program": "VASP 6.6.1, with our DFT code for the band gap and the permittivities, and pydefect 0.10.1 for the correction", "known_error": "Hydrogen's levels were 0.13 eV from measured ones on average in eight semiconductors, though in wide gaps it came out deep where a shallow state is also seen."}, "notes": ["Charges from +1 to −1 were calculated, in a supercell of 72 atoms whose images lie 10.3 Å apart. There, at one mean-value k-point, away from Γ, VASP relaxed twelve defect structures with PBEsol, and then, with r²SCAN, the best at each charge that the defect held. A relaxation stops, often at its first step in the second functional, once it is predicted to gain under 4 meV more in the first or 8 meV in the second, and that gain is counted. One that runs out of steps may have up to 50 meV left. The size correction (after Kumagai and Oba) uses a static permittivity of 5.7 to 6.3 by axis.", "Only its likeliest places were calculated, so a lower one may have been missed. Only the nearest neighbours are listed, so longer bonds may be left out.", "In our tests on nine oxides of Zn, Cd or main-group metals, DD-RSH-CAM's gap was always wider than the measured one, by 0.7 eV on average. So this gap may be too wide, and levels may lie nearer one edge or both than is given.", "The remaining notes are on the crystal's structure and ground state.", "The gap in r²SCAN is typically 20 to 30% too narrow, by our tests."], "values": {"host_band_gap_eV": 6.71, "stable_charges": [1, -1], "transition_levels": [{"charges": "+1/-1", "above_valence_band_eV": 4.66, "below_conduction_band_eV": 2.06}]}, "structure": {"cell": {"a": 5.738, "b": 8.539, "c": 9.095}, "sites": [["Al", "4a", 0, 0.0619, 0], ["Al", "4a", 0, 0.3986, 0.0804], ["Al", "8b", 0.2288, 0.3359, 0.7904], ["C", "4a", 0, 0.1952, 0.1747], ["O", "4a", 0, 0.1952, 0.8448], ["O", "4a", 0, 0.4418, 0.7008], ["O", "8b", 0.2449, 0.0652, 0.4661]], "relaxed_in": "r²SCAN", "starting_structure": "a measured one from the Crystallography Open Database"}, "ground_state": {"method": "r²SCAN", "program": "our DFT code", "energy_above_hull_meV_per_atom": 0, "magnetic_order": "none"}, "notes_on_the_results": {"notes": ["VASP then ran DD-RSH-CAM on three of the defect's structures and on the perfect cell, with the atoms held. Those are the states that were stable in r²SCAN or might become so, and the hybrid hasn't tested any other charge. The valence-band top is the perfect cell's highest level, moved by r²SCAN's step from its k-point to the true top, and the gap of 6.7 eV is DD-RSH-CAM's by our DFT code. DD-RSH-CAM's share of exact exchange falls from 100% at short range to 32% at long range, which is the inverse of the crystal's electronic permittivity, and is half way between at 0.4 Å.", "As the Fermi level rises through the gap, the defect's charge goes from +1 to −1. (+1/−1) lies 4.66 eV above the valence-band top and 2.06 eV below the conduction-band bottom. It takes more than one electron at once (negative U), and there the charge 0 lies 0.73 eV higher.", "Counting from the valence-band top, the study from r²SCAN's energies, in HSE06's gap of 5.2 eV, has (+1/−1) at 3.58 eV. That puts (+1/−1) 1.60 eV below HSE06's conduction-band bottom.", "At a charge of +1, it has 1 C at 1.12 Å. At a charge of −1, it has 1 Al at 1.72 Å."]}, "run_times": {"this_property": ["Our DFT code, r²SCAN DFPT permittivity and Born charges with their ground state (18 atoms, 48 k-points, further k-points of its own for the field's response): 12 s on 16 vCPUs (AMD EPYC).", "Our DFT code, RPA@r²SCAN dielectric matrix at one q-point with its ground state (18 atoms, 3 k-points, 929 empty bands, 150 eV screening cutoff): 20 s on 16 vCPUs (AMD EPYC).", "Our DFT code, DD-RSH-CAM single point (18 atoms, 32 k-points): 37 s on 16 vCPUs (AMD EPYC).", "Our DFT code, DD-RSH-CAM's screened stand-in single point with band energies (18 atoms, 32 k-points, bands at 2 k-points): 44 s on 16 vCPUs (AMD EPYC).", "Our DFT code, r²SCAN single point (18 atoms, 48 k-points): 21 s on 4 vCPUs (Intel Xeon).", "Our DFT code, HSE06 single point with band energies (18 atoms, 32 k-points, bands at 2 k-points): 55 s on 16 vCPUs (Intel Xeon).", "Our DFT code, r²SCAN single point with band energies (18 atoms, 108 k-points, bands at 4 k-points): 9 s on 4 vCPUs (AMD EPYC).", "Our DFT code, r²SCAN DFPT Γ-point phonons, permittivity and Born charges with their ground state (18 atoms, 48 k-points, further k-points of its own for the field's response): 18 s on 16 vCPUs (AMD EPYC).", "pydefect, finite-size charge corrections, 14 runs: 2 to 3 s each on 4 vCPUs (AMD EPYC), summing to 39 s.", "Its runs, timed or not, include those on the perfect crystal, and the semilocal search for the defect's structures."]}}